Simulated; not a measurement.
{"formula": "KLa2NbO6", "space_group": "C2/m", "property": "dielectric response", "method": {"name": "r²SCAN perturbation theory, at 0 K", "program": "dft", "known_error": "In our tests against measurements, in r²SCAN, electronic permittivities under 5, in transition metals' compounds, were typically 10% off (4 crystals), and static ones under 20 were 4% off (85, mostly measured at room temperature)."}, "notes": ["The indices and the reflectance, at normal incidence, hold well below the gap and above the vibrations, and the polarisability is by Clausius and Mossotti's relation. A single permittivity is a mean over directions, and the single index and the reflectance follow from the mean electronic permittivity. The principal indices are listed lowest first, and the birefringence is their spread.", "Tensors have x along a and y in the plane of a and b, and a Born tensor is that of the atom at its site's listed position, with a row for each direction of the field. An element's sites are numbered in the structure's order.", "The listed frequencies are harmonic, at Γ and transverse, with each degenerate set given once. Stability away from Γ wasn't calculated.", "The remaining notes are on the crystal's structure and ground state.", "In a wide-gap oxide of Ti, V, Nb, Ta, Mo or W, the gap in r²SCAN is typically 0 to 15% below the measured edge of absorption, by our tests."], "structure": {"cell": {"a": 12.763, "b": 5.788, "c": 8.9, "beta": 106.1}, "sites": [["K", "4i", 0.1149, 0, 0.4818], ["La", "4i", 0.1299, 0, 0.9279], ["La", "4i", 0.4105, 0, 0.7931], ["Nb", "4i", 0.3411, 0, 0.2973], ["O", "4g", 0, 0.2524, 0], ["O", "4i", 0.3224, 0, 0.4942], ["O", "8j", 0.0489, 0.2702, 0.7058], ["O", "8j", 0.2375, 0.2307, 0.1691]], "relaxed_in": "r²SCAN", "starting_structure": "a calculated one from the Materials Project"}, "values": {"static_permittivity": 14.6, "electronic_permittivity": 3.88, "ionic_permittivity": 10.7, "refractive_index": 1.97, "principal_refractive_indices": [1.946, 1.979, 1.987], "birefringence": 0.041, "reflectance_below_the_gap": 0.107, "electronic_polarisability_Å3_per_formula_unit": 18.5, "static_permittivity_tensor": [[15.4, 0, 0.2], [0, 15.9, 0], [0.2, 0, 12.5]], "electronic_permittivity_tensor": [[3.92, 0, -0.01], [0, 3.95, 0], [-0.01, 0, 3.79]], "born_charges_e": [{"site": "K", "mean": 1.26, "tensor": [[1.22, 0, 0.12], [0, 1.32, 0], [-0.02, 0, 1.25]]}, {"site": "La1", "mean": 4.0, "tensor": [[3.77, 0, -0.35], [0, 4.53, 0], [-0.23, 0, 3.69]]}, {"site": "La2", "mean": 4.21, "tensor": [[4.69, 0, -0.43], [0, 3.65, 0], [0.34, 0, 4.28]]}, {"site": "Nb", "mean": 4.77, "tensor": [[4.91, 0, 0.82], [0, 5.23, 0], [0.09, 0, 4.17]]}, {"site": "O1", "mean": -2.65, "tensor": [[-2.62, 0, 0.21], [0, -2.9, 0], [-0.11, 0, -2.43]]}, {"site": "O2", "mean": -2.1, "tensor": [[-1.38, 0, 0.54], [0, -0.96, 0], [0.84, 0, -3.95]]}, {"site": "O3", "mean": -2.28, "tensor": [[-2.73, -0.52, 0.21], [-0.54, -2.62, 0.43], [0.05, 0.29, -1.51]]}, {"site": "O4", "mean": -2.46, "tensor": [[-2.57, 0.7, -0.66], [0.63, -2.82, 0.57], [-0.51, 0.44, -2.0]]}], "infrared_active_frequencies_cm-1": [110, 123, 126, 133, 137, 140, 155, 178, 186, 191, 215, 229, 230, 280, 303, 313, 327, 353, 370, 408, 463, 472, 501, 541, 568, 697, 794], "permittivity_that_each_adds": [0.04, 0.23, 0.59, 0.09, 0.63, 0.62, 0.0, 0.58, 1.59, 0.82, 0.0, 0.01, 0.47, 1.19, 1.0, 0.13, 0.35, 0.65, 0.46, 0.11, 0.32, 0.03, 0.16, 0.31, 0.15, 0.11, 0.09], "other_optical_frequencies_cm-1": [94, 95, 110, 111, 117, 134, 138, 154, 166, 170, 185, 192, 209, 216, 218, 270, 302, 318, 344, 362, 372, 374, 416, 457, 487, 510, 539, 562, 690, 786], "highest_polar_longitudinal_frequency_cm-1": 839}, "ground_state": {"method": "r²SCAN", "program": "dft", "energy_above_hull_meV_per_atom": 0, "magnetic_order": "none"}, "notes_on_the_results": {"notes": ["Of the 10.7 that the ions add to the mean permittivity, 1.59 comes from the vibration at 186 cm⁻¹ (kinetic energy 36% La, 28% Nb, 26% O and 10% K), 1.19 from that at 280 cm⁻¹ (89% O and 10% La) and 1.00 from that at 303 cm⁻¹ (86% O). The lowest vibration that adds 0.1 or more is at 123 cm⁻¹ (31% La, 30% O, 23% K and 16% Nb), and adds 0.23. The polar vibrations' mean frequency, weighted by what each adds and taken over inverse squares, is 202 cm⁻¹.", "The lowest optical vibration's kinetic energy is 38% Nb, 30% La, 20% O and 13% K, and the highest one's 92% O.", "The structure's symmetry forbids piezoelectricity."]}, "run_times": {"this_property": ["r²SCAN DFPT Γ-point phonons, permittivity and Born charges with their ground state (20 atoms, 30 k-points, further k-points of its own for the field's response): 36 s on 16 vCPUs (Intel Xeon)."]}}